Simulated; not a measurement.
{"title": "On β-Si₃N₄(0001) with 6.0 F and 6.0 NH per nm², Hacac hands one acac to one Si atom, and leaves with one of the surface's halogen atoms", "sort": "barrier of a ligand exchange", "process": "A model of a step in thermal atomic layer etching. Materials and reagents are varied systematically, so this pair needn't be a known or workable etch.", "equation": "F* + Hacac → acac* + HF", "notation": "A star marks what is bound to the surface. Each gas is the one written molecule, though some would condense or form dimers, as those of Al and Ga do strongly. acac is acetylacetonate.", "surface": "β-Si₃N₄(0001) with 6.0 F and 6.0 NH per nm². The reacting atom is one of the top Si atoms, chosen for its bonds to F. It starts with 3 N and 1 F as neighbours, of which 1 F is terminal. Only paths that hand the ligand to that atom were searched.", "series": [{"series": "On fluorides and fluorinated surfaces, Hacac hands one acac to a metal atom, and leaves with one of the surface's halogen atoms", "what_changes": "the surface", "here": "β-Si₃N₄(0001) with 6.0 F and 6.0 NH per nm²"}, {"series": "On β-Si₃N₄(0001) with 6.0 F and 6.0 NH per nm², a reagent hands one acac to one Si atom, and leaves with one of the surface's halogen atoms", "what_changes": "the reagent", "here": "Hacac"}, {"series": "On β-Si₃N₄(0001) with 6.0 F and 6.0 NH per nm², HL hands one L to one Si atom, and leaves with one of the surface's halogen atoms", "what_changes": "the ligand L", "here": "acac"}], "method": {"slab": "The slab was cut from the bulk crystal, with five atomic planes. Its lowest layers are held at the bulk's places, and their cut bonds are capped with H. Its top was annealed with the learned potential PET-MAD-S 1.6, and r²SCAN+rVV10 then chose among several forms. For this record DFT relaxed all but the 60 held atoms of the slab's 141 (Si₄₅N₆₀H₂₇F₉), in a periodic cell of 13.16 by 13.16 Å at 120° (1.50 nm²) that is 27.5 Å high.", "dft": "Plane-wave PAW DFT, with a cutoff of 570 eV (around which the plane waves fade out), the Γ point alone, Gaussian smearing of 0.02 eV and a dipole correction. Each gas is one molecule in a box, at the same cutoff. Structures were converged on r²SCAN+rVV10's own forces, to 0.03 eV/Å unless a doubt says otherwise, by our optimiser, in which a learned potential only chooses the next point. Each energy is then a single point with a search for lower electronic states, magnetic ones included. The values in HSE06-D3(BJ), rev-vdW-DF2, RPBE and ωB97M-V are such single points on r²SCAN+rVV10's structures, and not those methods' own minima or saddles. RPBE has no dispersion term, so can put a state that dispersion binds, as it does a large adsorbed molecule, far too high.", "search": "Paths were searched with the potential PET-MAD (PET-MAD-S 1.6, learned from r²SCAN without spin), with D3(BJ) added. From 2 choices of reacting atoms it relaxed 288 poses with the bonds half made, tried to climb from 33 of them to saddles, and drove the bonds from 20 other starts, and found 13 paths, repeats included. 4 of the lowest paths were then tried in DFT. The record gives one that runs downhill from the gas if there is one, and otherwise the lowest, preferring those without side reactions. Each saddle has a negative curvature in DFT, and was followed down on both sides. A lower path, or another reaction altogether, may exist. Any barrier between the gas and the path's start wasn't searched for in DFT. Where a path's products lie above its saddle, it was ranked mostly by their energy in the potential. The potential also searched for deeper bound states, from about 30 starts in which the ligand had already passed. By the potential, none was deep enough for its rise to the products to exceed the path's largest. DFT relaxed the adsorbed complex from a given start, which came from a separate calculation of this gas's adsorption anywhere on this face.", "clusters": "A value “on a cluster” is the slab's in ωB97M-V, plus the named method's less ωB97M-V's on C5H14FN3O2Si, which is cut from each structure around the reacting atoms, with H on its 5 cut bonds. A gas is its own cluster. Those runs are the DFT code's, all-electron and scalar-relativistic, with the functionals in x2c-TZVPPall with added diffuse functions, and with no counterpoise correction. CCSD(T) is on restricted Hartree–Fock orbitals, with a frozen core and frozen natural orbitals, in x2c-TZVPPall, and MP2 adds the step to x2c-QZVPPall with diffuse functions, without extrapolating. Whatever the cluster leaves out, such as most of a molecule's binding by dispersion, stays the hybrid's. As a test of the cut, the change from r²SCAN+rVV10 to ωB97M-V in the barrier differs by 0.05 eV between cluster and slab, or 3% of that value.", "zero_point_terms": "They are harmonic, from the vibrations of 11 atoms at and around the reacting bonds, with all the others held. None is given for a value whose free molecule isn't wholly among those atoms.", "warnings": "The optimiser's points go through the program's interface for dynamics, which can warn of a trajectory's energy whenever the search jumps to an unrelated structure. A real change of electronic state at a given structure shows against its single point, and is then listed as a doubt."}, "known_errors": ["This sort missed our check against the temperatures at which chlorosilanes begin to exchange Cl for F on fluoride powders, which tests only an order. Over 14 cases, the path's highest point over the free reagent in r²SCAN+rVV10 put 16 of 22 like pairs (73%) in the measured order, where the mark was 75% and chance gives 50%. No other reagent or sort of surface was tested. Si(CH₃)₄, which doesn't react, lay above SiCl₄ on 5 of the 5 fluorides that have both values, where the mark was 5 of 6. No single step's measured barrier was found.", "A search with twice the effort and another seed led DFT to a highest saddle or a product over 0.1 eV lower in 8 of 28 repeated cases (by up to 1.19 eV), and to another sort of outcome in 3. On bare oxides alone, it found a lower one in 4 of 7. A finer k-mesh changed 14 cases' energies by 0.003 eV on average (0.4% of their mean size), and by at most 0.01.", "Molecules and crystals passed our check of the changes between like cases, against measured or tabulated enthalpies, which include the vibrations that these energies lack. r²SCAN+rVV10's mean errors, with their shares of the enthalpies' mean size, were 0.17 eV (5%) for 19 sublimations of halides, 0.10 eV (9%) for 13 gaseous dimers and adducts, 0.31 eV (33%) for 9 gas reactions that each exchange two to four F for Cl (half of it from InF₃ alone) and 0.33 eV (35%) for 4 reactions that form gaseous acetylacetonates. In the first two groups its values mostly lie above the enthalpies. On r²SCAN+rVV10's structures the four shares were 4, 8, 50 and 52% in HSE06-D3(BJ); 11, 10, 39 and 46% in rev-vdW-DF2; 43, 42, 41 and 53% in RPBE; 4, 5, 35 and 24% in ωB97M-V.", "Energies are electronic ones, extrapolated to no smearing, with no zero-point, thermal or entropy terms and no spin–orbit coupling. They hold for this slab and coverage, and the slab's size wasn't varied for this case."], "reacting_bonds": {"site_and_mechanism": "H goes to a terminal F of the same Si atom", "bonds_to_form": ["O143–Si85", "H142–F133"], "bonds_to_break": ["H142–O149"], "bonds_free_to_break_or_stay": ["F133–Si85"]}, "outcome": "One saddle was found on the path.", "values": [{"quantity": "barrier", "definition": "The energy of the saddle less that of the adsorbed complex. The path itself starts 0.12 eV above the latter, and no barrier between those two was calculated.", "eV": {"r²SCAN+rVV10": 2.08, "CCSD(T) on a cluster": 2.28, "HSE06-D3(BJ)": 2.14, "rev-vdW-DF2": 1.98, "RPBE": 2.34, "ωB97M-V": 2.13}, "agreement": "The slab's 4 methods with dispersion span 0.16 eV, or 8% of r²SCAN+rVV10's value.", "zero_point_term_to_add_eV": {"r²SCAN+rVV10": -0.1}}, {"quantity": "saddle's energy from the gas", "definition": "The energy of the saddle less that of the reactants apart. It's negative where the saddle lies below the gas's level.", "eV": {"r²SCAN+rVV10": 1.46, "CCSD(T) on a cluster": 1.63, "HSE06-D3(BJ)": 1.56, "rev-vdW-DF2": 1.49, "RPBE": 2.59, "ωB97M-V": 1.48}, "agreement": "The slab's 4 methods with dispersion agree on the sign, and span 0.10 eV, or 7% of r²SCAN+rVV10's value. RPBE, without dispersion, has the same sign as r²SCAN+rVV10."}, {"quantity": "reverse barrier", "definition": "The energy of the saddle less that of the path's end.", "eV": {"r²SCAN+rVV10": 1.16, "CCSD(T) on a cluster": 1.4, "HSE06-D3(BJ)": 1.27, "rev-vdW-DF2": 1.1, "RPBE": 1.17, "ωB97M-V": 1.26}, "agreement": "The slab's 4 methods with dispersion span 0.17 eV, or 15% of r²SCAN+rVV10's value.", "zero_point_term_to_add_eV": {"r²SCAN+rVV10": -0.04}}, {"quantity": "largest rise", "definition": "Each method's own largest rise from one state to a later one, between the reactants and the products, among the states that it calculated. In r²SCAN+rVV10 it's from the adsorbed complex to the saddle.", "eV": {"r²SCAN+rVV10": 2.08, "CCSD(T) on a cluster": 2.28, "HSE06-D3(BJ)": 2.14, "rev-vdW-DF2": 1.98, "RPBE": 2.59, "ωB97M-V": 2.13}, "agreement": "The slab's 4 methods with dispersion span 0.16 eV, or 8% of r²SCAN+rVV10's value.", "zero_point_term_to_add_eV": {"r²SCAN+rVV10": -0.1}}, {"quantity": "adsorption energy", "definition": "The energy of the adsorbed complex less that of the reactants apart. It's negative where the gas binds, before it reacts.", "eV": {"r²SCAN+rVV10": -0.62, "CCSD(T) on a cluster": -0.65, "HSE06-D3(BJ)": -0.58, "rev-vdW-DF2": -0.49, "RPBE": 0.25, "ωB97M-V": -0.65}, "agreement": "The slab's 4 methods with dispersion agree on the sign, and span 0.16 eV, or 26% of r²SCAN+rVV10's value. RPBE, without dispersion, has the opposite sign to r²SCAN+rVV10."}, {"quantity": "reaction energy", "definition": "The energy of the products apart less that of the reactants apart. It's negative where the step releases energy. The surface after was relaxed from this path's end, and may not be in its lowest form.", "eV": {"r²SCAN+rVV10": 0.61, "CCSD(T) on a cluster": 0.38, "HSE06-D3(BJ)": 0.48, "rev-vdW-DF2": 0.61, "RPBE": 1.38, "ωB97M-V": 0.42}, "agreement": "The slab's 4 methods with dispersion agree on the sign, and span 0.19 eV, or 31% of r²SCAN+rVV10's value. RPBE, without dispersion, has the same sign as r²SCAN+rVV10."}, {"quantity": "reaction energy before anything leaves", "definition": "The energy of the path's end less that of the reactants apart.", "eV": {"r²SCAN+rVV10": 0.3, "CCSD(T) on a cluster": 0.24, "HSE06-D3(BJ)": 0.29, "rev-vdW-DF2": 0.39, "RPBE": 1.42, "ωB97M-V": 0.22}, "agreement": "The slab's 4 methods with dispersion agree on the sign, and span 0.17 eV, or 57% of r²SCAN+rVV10's value. RPBE, without dispersion, has the same sign as r²SCAN+rVV10."}, {"quantity": "desorption energy of what leaves", "definition": "The energy of the products apart less that of the path's end. It includes the surface's relaxation afterwards, and no barrier to it was searched for.", "eV": {"r²SCAN+rVV10": 0.31, "CCSD(T) on a cluster": 0.14, "HSE06-D3(BJ)": 0.19, "rev-vdW-DF2": 0.22, "RPBE": -0.04, "ωB97M-V": 0.19}, "agreement": "The slab's 4 methods with dispersion agree on the sign, and span 0.12 eV, or 39% of r²SCAN+rVV10's value. RPBE, without dispersion, has the opposite sign to r²SCAN+rVV10.", "zero_point_term_to_add_eV": {"r²SCAN+rVV10": -0.07}}], "rate_constants": {"about": "log₁₀ of rates in s⁻¹ over one saddle at one site, by harmonic transition-state theory. Each takes its method's energies, and r²SCAN+rVV10's quantum vibrations of the atoms that the zero-point terms cover, with those under 50 cm⁻¹ raised to that. The spread is that of the methods with dispersion. It isn't the whole error, since tunnelling, other paths, anharmonic motion and the other atoms' entropy are left out. None is given where a barrier is too low for the theory, or from a molecule that the method binds by under 3kT. They haven't been checked against measurements, and aren't rates of growth or etching.", "tables": [{"of": "From the adsorbed complex over the saddle. The molecule can desorb instead, so this doesn't rank gases by how readily they react.", "rates": [{"celsius": 150, "log10_per_second": {"r²SCAN+rVV10": -11.1, "CCSD(T) on a cluster": -13.5, "HSE06-D3(BJ)": -11.8, "rev-vdW-DF2": -9.8, "RPBE": null, "ωB97M-V": -11.7}, "spread_in_decades": 3.7}, {"celsius": 250, "log10_per_second": {"r²SCAN+rVV10": -6.5, "CCSD(T) on a cluster": -8.5, "HSE06-D3(BJ)": -7.1, "rev-vdW-DF2": -5.5, "RPBE": null, "ωB97M-V": -7.0}, "spread_in_decades": 3.0}, {"celsius": 350, "log10_per_second": {"r²SCAN+rVV10": -3.5, "CCSD(T) on a cluster": -5.1, "HSE06-D3(BJ)": -3.9, "rev-vdW-DF2": -2.6, "RPBE": null, "ωB97M-V": -3.9}, "spread_in_decades": 2.5}]}, {"of": "Backwards from the path's end over the saddle. The molecule can desorb instead, so this doesn't rank gases by how readily they react.", "rates": [{"celsius": 150, "log10_per_second": {"r²SCAN+rVV10": -1.2, "CCSD(T) on a cluster": null, "HSE06-D3(BJ)": -2.5, "rev-vdW-DF2": -0.5, "RPBE": null, "ωB97M-V": -2.4}}, {"celsius": 250, "log10_per_second": {"r²SCAN+rVV10": 1.3, "CCSD(T) on a cluster": null, "HSE06-D3(BJ)": null, "rev-vdW-DF2": 1.9, "RPBE": null, "ωB97M-V": null}}, {"celsius": 350, "log10_per_second": {"r²SCAN+rVV10": 3.0, "CCSD(T) on a cluster": null, "HSE06-D3(BJ)": null, "rev-vdW-DF2": null, "RPBE": null, "ωB97M-V": null}}]}]}, "states": {"about": "All of these are r²SCAN+rVV10's, unless a key names another method. An atom's number is its place in the cell, and a bonded neighbour is any atom within about 1.3 times the sum of the covalent radii, which at a saddle can be a mere contact. Energies count from the surface before the step, with any arriving gas far away. An imaginary wavenumber is from DFT's curvature along a direction that the optimiser's model gave, so its size is a lower limit. Stiff vibrations are the harmonic ones above 1300 cm⁻¹, of the atoms around the reacting bonds alone. A slab's gap and edges are those of the whole thin slab at its k-points, surface states and underside included, so they aren't the material's own. Where a molecule has no bound empty level, its LUMO is a state of its box. The dipole is the whole cell's, and is positive where its positive end is on top.", "in_order": [{"state": "the surface before the step", "is": "a minimum", "lengths_Å": {"F133–Si85": 1.59}, "stiff_vibrations_per_cm": [3558], "bonded_neighbours_Å": {"Si85": "F133 1.59, N99 1.69, N94 1.71, N79 1.72", "F133": "Si85 1.59"}, "bader_charges_e": {"Si85": 3.27, "F133": -0.88}, "gap_eV": {"r²SCAN+rVV10": 4.66, "HSE06-D3(BJ)": 5.05}, "band_edges_from_the_vacuum_eV": {"r²SCAN+rVV10": {"highest_filled": -6.26, "lowest_empty": -1.6}, "HSE06-D3(BJ)": {"highest_filled": -6.92, "lowest_empty": -1.87}}, "dipole_e_Å": -0.94}, {"state": "the arriving gas", "is": "a molecule of C₅H₈O₂", "lengths_Å": {"H142–O149": 1.03}, "stiff_vibrations_per_cm": [1336, 1555, 1634, 2609], "bonded_neighbours_Å": {"H142": "O149 1.03", "O143": "C144 1.25", "O149": "H142 1.03, C147 1.31"}, "bader_charges_e": {"H142": 0.64, "O143": -1.2, "O149": -1.2}, "homo_lumo_gap_eV": {"r²SCAN+rVV10": 4.08, "HSE06-D3(BJ)": 4.96}}, {"state": "the adsorbed complex", "is": "a minimum off the path, the lowest that was found with the gas whole, which may lie at another site", "energy_eV": -0.62, "lengths_Å": {"H142–O149": 1.01, "H142–F135": 2.22, "C144–F139": 2.83}, "stiff_vibrations_per_cm": [1342, 1532, 1586, 2882, 3505], "bonded_neighbours_Å": {"F135": "Si87 1.59", "F139": "Si91 1.59", "H142": "O149 1.01", "C144": "O143 1.26, C146 1.43, C145 1.50", "O149": "H142 1.01, C147 1.32"}, "bader_charges_e": {"F135": -0.88, "F139": -0.89, "H142": 0.64, "C144": 0.92, "O149": -1.2, "sum over the atoms from the gas": 0.03}, "gap_eV": {"r²SCAN+rVV10": 3.62, "HSE06-D3(BJ)": 4.66}, "dipole_e_Å": -0.45}, {"state": "the path's start", "is": "a minimum", "energy_eV": -0.5, "lengths_Å": {"O143–Si85": 3.41, "H142–F133": 2.27, "H142–O149": 1.02, "F133–Si85": 1.6}}, {"state": "the saddle", "is": "a saddle", "energy_eV": 1.46, "lengths_Å": {"O143–Si85": 1.74, "H142–F133": 1.23, "H142–O149": 1.13, "F133–Si85": 2.31}, "angles_deg": {"F133–Si85–O143": 66, "O149–H142–F133": 167, "Si85–F133–H142": 113}, "imaginary_wavenumber_per_cm": 231, "stiff_vibrations_per_cm": [1471, 1554, 1661, 3585], "bonded_neighbours_Å": {"Si85": "N99 1.71, N94 1.74, N79 1.76, O143 1.74", "F133": "H142 1.23", "H142": "O149 1.13, F133 1.23", "O143": "C144 1.29, Si85 1.74", "O149": "H142 1.13, C147 1.28"}, "bader_charges_e": {"Si85": 3.25, "F133": -0.8, "H142": 0.69, "O143": -1.4, "O149": -1.22}, "gap_eV": {"r²SCAN+rVV10": 2.49, "HSE06-D3(BJ)": 3.46}, "dipole_e_Å": -0.07}, {"state": "the path's end", "is": "a minimum", "energy_eV": 0.3, "lengths_Å": {"O143–Si85": 1.69, "H142–F133": 0.98, "H142–O149": 1.49, "F133–Si85": 4.17}, "stiff_vibrations_per_cm": [1351, 1612, 2896, 3572], "bonded_neighbours_Å": {"Si85": "O143 1.69, N99 1.69, N94 1.72, N79 1.72", "F133": "H142 0.98", "H142": "F133 0.98", "O143": "C144 1.34, Si85 1.69", "O149": "C147 1.24"}, "bader_charges_e": {"Si85": 3.25, "F133": -0.78, "H142": 0.73, "O143": -1.42, "O149": -1.21}, "gap_eV": {"r²SCAN+rVV10": 2.9, "HSE06-D3(BJ)": 3.91}, "dipole_e_Å": -0.35}, {"state": "the surface after the step", "is": "a minimum", "lengths_Å": {"O143–Si85": 1.65}, "stiff_vibrations_per_cm": [1380, 1644, 3569], "bonded_neighbours_Å": {"Si85": "O143 1.65, N99 1.69, N94 1.72, N79 1.72", "O143": "C144 1.33, Si85 1.65", "O149": "C147 1.23"}, "bader_charges_e": {"Si85": 3.26, "O143": -1.44, "O149": -1.21}, "gap_eV": {"r²SCAN+rVV10": 3.28, "HSE06-D3(BJ)": 4.32}, "band_edges_from_the_vacuum_eV": {"r²SCAN+rVV10": {"highest_filled": -5.54, "lowest_empty": -2.26}, "HSE06-D3(BJ)": {"highest_filled": -6.18, "lowest_empty": -1.87}}, "dipole_e_Å": -0.33}, {"state": "the leaving gas", "is": "a molecule of HF", "lengths_Å": {"H142–F133": 0.92}, "stiff_vibrations_per_cm": [4092], "bonded_neighbours_Å": {"F133": "H142 0.92", "H142": "F133 0.92"}, "bader_charges_e": {"F133": -0.72, "H142": 0.72}, "homo_lumo_gap_eV": {"r²SCAN+rVV10": 9.74, "HSE06-D3(BJ)": 10.74}}]}, "structures": {"about": "Positions in Å of the reacting groups and the atoms that hold them, with the vacuum along +z. The minima and saddles are r²SCAN+rVV10's. The slab is periodic in its plane, so two bonded atoms may be printed a cell apart.", "the path's start": "N79 2.00 1.40 11.53; Si85 1.55 2.22 12.98; N94 2.19 3.80 13.13; N99 -0.13 2.34 12.95; F133 2.11 1.40 14.22; H142 0.71 0.87 15.93; O143 -0.15 2.19 15.93; C144 -1.09 1.85 16.68; C145 -2.22 2.81 16.92; C146 -1.14 0.56 17.28; C147 -0.16 -0.37 17.02; C148 -0.14 -1.75 17.57; O149 0.86 -0.08 16.23; H150 -2.49 2.85 17.97; H151 -3.10 2.46 16.38; H152 -1.95 3.80 16.56; H153 -1.96 0.29 17.93; H154 -0.16 -2.46 16.74; H155 -0.98 -1.92 18.23; H156 0.80 -1.91 18.11", "the saddle": "N79 1.94 1.37 11.64; Si85 1.47 2.15 13.14; N94 2.21 3.72 13.24; N99 -0.18 2.51 12.87; F133 3.26 1.13 14.18; H142 2.93 0.36 15.07; O143 1.08 1.38 14.65; C144 0.65 1.53 15.85; C145 -0.16 2.73 16.21; C146 0.91 0.55 16.80; C147 1.86 -0.47 16.66; C148 1.86 -1.63 17.60; O149 2.79 -0.50 15.78; H150 -0.31 2.79 17.28; H151 -1.14 2.67 15.72; H152 0.33 3.63 15.85; H153 0.34 0.58 17.72; H154 1.56 -2.52 17.03; H155 1.17 -1.50 18.43; H156 2.87 -1.82 17.96", "the path's end": "N79 1.98 1.40 11.57; Si85 1.52 2.22 13.02; N94 2.18 3.80 13.14; N99 -0.16 2.37 12.94; F133 4.58 0.11 14.93; H142 3.82 -0.40 15.26; O143 1.94 1.37 14.41; C144 1.59 1.61 15.68; C145 1.28 3.01 16.07; C146 1.50 0.62 16.61; C147 1.82 -0.77 16.50; C148 1.13 -1.74 17.42; O149 2.67 -1.23 15.72; H150 1.07 3.07 17.14; H151 0.42 3.41 15.54; H152 2.12 3.66 15.83; H153 1.07 0.93 17.56; H154 0.63 -2.48 16.79; H155 0.40 -1.27 18.07; H156 1.87 -2.27 18.01"}, "notes_on_the_results": {"doubts": ["The crystal's own narrow channels run straight through the slab, to its held back. Its lowest empty level lies at its back."]}, "run_times": ["search for a molecule's low forms with the learned potential OrbMol-v2, 2 runs (2 to 15 atoms): 16 to 105 s each on 8 vCPUs (AMD EPYC).", "search for the step's paths with the learned potential PET-MAD and D3(BJ) (156 atoms): 11,297 s on 16 vCPUs (AMD EPYC).", "r²SCAN+rVV10 relaxation, with the learned potential PET-MAD choosing the steps, 9 runs (141 to 156 atoms): 45 to 373 s each on 16 vCPUs (AMD EPYC, AMD EPYC 9755, Intel Xeon).", "r²SCAN+rVV10 single point, with a search for lower electronic states, 12 runs (141 to 156 atoms): 71 to 169 s each on 16 vCPUs (AMD EPYC, AMD EPYC 9755, Intel Xeon).", "r²SCAN+rVV10 relaxation of a molecule in the DFT code, with the learned potential PET-MAD choosing the steps, 3 runs (2 to 15 atoms): 15 to 29 s each on 8 vCPUs (AMD EPYC, Intel Xeon).", "r²SCAN+rVV10 single point of a molecule in the DFT code, with a search for lower electronic states, 5 runs (2 to 15 atoms): 14 to 48 s each on 8 vCPUs (AMD EPYC, AMD EPYC 9755).", "r²SCAN+rVV10 search for saddles and their ends in the DFT code, with the learned potential PET-MAD choosing the steps (156 atoms): 1,754 s on 16 vCPUs (Intel Xeon).", "rev-vdW-DF2 single point of a molecule in the DFT code, with a search for lower electronic states, 4 runs (2 to 15 atoms): 16 to 31 s each on 8 vCPUs (AMD EPYC, AMD EPYC 9755).", "RPBE single point of a molecule in the DFT code, with a search for lower electronic states, 4 runs (2 to 15 atoms): 7 to 18 s each on 8 vCPUs (AMD EPYC, AMD EPYC 9755).", "HSE06-D3(BJ) single point of a molecule in the DFT code, with a search for lower electronic states, 3 runs (2 to 15 atoms): 16 to 35 s each on 8 vCPUs (AMD EPYC, AMD EPYC 9755).", "ωB97M-V single point of a molecule in the DFT code, with a search for lower electronic states, 3 runs (2 to 15 atoms): 66 to 111 s each on 8 vCPUs (AMD EPYC, AMD EPYC 9755).", "rev-vdW-DF2 single point, with a search for lower electronic states, 3 runs (141 to 156 atoms): 42 to 117 s each on 16 vCPUs (AMD EPYC, AMD EPYC 9755).", "RPBE single point, with a search for lower electronic states, 3 runs (141 to 156 atoms): 34 to 92 s each on 16 vCPUs (AMD EPYC, AMD EPYC 9755).", "HSE06-D3(BJ) single point, with a search for lower electronic states, 2 runs (141 to 154 atoms): 16 to 18 s each on one H200.", "ωB97M-V single point, with a search for lower electronic states, 2 runs (141 to 154 atoms): 28 to 32 s each on one H200.", "rev-vdW-DF2 single points on 4 structures in the DFT code, with a search for lower electronic states (156 atoms): 565 s on 16 vCPUs (Intel Xeon).", "RPBE single points on 4 structures in the DFT code, with a search for lower electronic states (156 atoms): 172 s on 16 vCPUs (AMD EPYC).", "HSE06-D3(BJ) single points on 4 structures in the DFT code, with a search for lower electronic states (156 atoms): 61 s on one H100.", "ωB97M-V single points on 4 structures in the DFT code, with a search for lower electronic states (156 atoms): 142 s on one H100.", "r²SCAN+rVV10 force constants by finite differences in the DFT code, 6 runs (141 to 156 atoms): 315 to 1,400 s each on 16 vCPUs (AMD EPYC, AMD EPYC 9755, Intel Xeon).", "r²SCAN+rVV10 force constants by finite differences in the DFT code, 2 runs (2 to 15 atoms): 39 to 205 s each on 8 vCPUs (AMD EPYC, AMD EPYC 9755).", "search for bound states with the learned potential PET-MAD and D3(BJ), 2 runs (156 atoms): 520 to 544 s each on 16 vCPUs (AMD EPYC, AMD EPYC 9755).", "HSE06-D3(BJ) single point, with a search for lower electronic states (156 atoms): 18 s on one H100.", "ωB97M-V single point, with a search for lower electronic states (156 atoms): 51 s on one H100.", "search for low forms with the learned potential PET-MAD and D3(BJ) (154 atoms): 1,816 s on 16 vCPUs (AMD EPYC).", "r²SCAN+rVV10 relaxation of a molecule in the DFT code, with the learned potential OrbMol-v2 choosing the steps, 2 runs (2 to 15 atoms): 12 to 28 s each on 16 vCPUs (AMD EPYC).", "HSE06-D3(BJ) single point of a molecule in the DFT code, with a search for lower electronic states (15 atoms): 13 s on one H200.", "ωB97M-V single point of a molecule in the DFT code, with a search for lower electronic states (15 atoms): 21 s on one H200.", "single points of a molecule or a capped cluster in HSE06-D3(BJ), ωB97M-V, r²SCAN+rVV10, in a triple-zeta basis, in the DFT code, 7 runs (2 to 26 atoms): 5 to 35 s each on 8 vCPUs (AMD EPYC, AMD EPYC 9755).", "CCSD(T) of a molecule or a capped cluster in a triple-zeta basis, with MP2 in a quadruple-zeta one, in the DFT code, 2 runs (2 to 11 atoms): 6 to 26 s each on 8 vCPUs (AMD EPYC, AMD EPYC 9755).", "CCSD(T) of a molecule or a capped cluster in a triple-zeta basis, with MP2 in a quadruple-zeta one, in the DFT code (15 atoms): 58 s on 16 vCPUs (Intel Xeon).", "CCSD(T) of a molecule or a capped cluster in a triple-zeta basis, with MP2 in a quadruple-zeta one, in the DFT code, 4 runs (24 to 26 atoms): 54 to 271 s each on 32 vCPUs (AMD EPYC, AMD EPYC 9755, Intel Xeon)."]}